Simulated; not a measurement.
{"formula": "Nd4Rh4Ge3", "space_group": "C2/c", "property": "Bader charges", "method": {"name": "r²SCAN, with Bader's analysis of the density", "program": "our DFT code", "known_error": "In our tests on ten compounds of lanthanides with 4f in the core, our DFT code's charge on the lanthanide was 0.03 to 0.08 e higher than VASP's, and no other element's differed by more."}, "notes": ["Sites are numbered by element in the order of the structure's list, and are given only where an element's atoms differ by 0.05 e or more.", "A Bader charge is not an oxidation state: in a salt it's usually smaller, and in an alloy it also counts how the atoms share the space.", "Our own script averages the atoms' charges, and gives any maximum of the density on a bond between two like atoms of a non-metal or metalloid to those atoms.", "Electrons between the atoms, as in an electride, count as an atom's unless the density has a maximum there.", "The remaining notes are on the crystal's structure and ground state.", "Nd is calculated as trivalent, with its 4f electrons held in the core, so their moment and levels are left out. Its PAW file is pslibrary's, regenerated with an added f projector that was set by agreement with VASP."], "values": {"mean_charges_e": {"Nd": 1.46, "Rh": -1.07, "Ge": -0.52}, "charges_of_unlike_sites_e": {"Nd1": 1.42, "Nd2": 1.5, "Rh1": -1.14, "Rh2": -1.0, "Ge1": -0.63, "Ge2": -0.47}, "mean_basin_volumes_Å3": {"Nd": 19.8, "Rh": 21.9, "Ge": 19.8}}, "structure": {"cell": {"a": 21.118, "b": 5.694, "c": 8.011, "beta": 110.02}, "sites": [["Nd", "8f", 0.067, 0.1463, 0.1696], ["Nd", "8f", 0.1703, 0.3854, 0.8988], ["Rh", "8f", 0.0619, 0.3649, 0.5176], ["Rh", "8f", 0.2208, 0.1489, 0.3165], ["Ge", "4e", 0, 0.6425, 0.25], ["Ge", "8f", 0.1724, 0.12, 0.5605]], "relaxed_in": "r²SCAN", "starting_structure": "a calculated one from the Materials Project"}, "ground_state": {"method": "r²SCAN", "program": "our DFT code", "energy_above_hull_meV_per_atom": 0, "magnetic_order_without_4f_moments": "none"}, "run_times": {"this_property": ["Our DFT code, r²SCAN single point with Bader charges (22 atoms, 200 k-points): 49 s on 16 vCPUs (AMD EPYC)."]}}